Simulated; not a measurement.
{"formula": "Ba2SrZn2P4", "space_group": "C2/m", "property": "Bader charges", "method": {"name": "r²SCAN+rVV10, with Bader's analysis of the density", "program": "our DFT code", "known_error": "In our tests on over 100 crystals, our DFT code's and VASP's mean charges of an element differed by 0.01 e in the median, and by about 0.3 e at most, in perchlorates, where our DFT code's match a calculation with all the electrons."}, "notes": ["Sites are numbered by element in the order of the structure's list, and are given only where an element's atoms differ by 0.05 e or more.", "A Bader charge is not an oxidation state: in a salt it's usually smaller, and in an alloy it also counts how the atoms share the space.", "Our own script averages the atoms' charges, and gives any maximum of the density on a bond between two like atoms of a non-metal or metalloid to those atoms."], "caution": "The crystal's structure or ground state is in some doubt; see the notes after the results.", "structure": {"cell": {"a": 16.114, "b": 4.354, "c": 6.77, "beta": 112.12}, "sites": [["Ba", "4i", 0.1451, 0, 0.5799], ["Sr", "2a", 0, 0, 0], ["Zn", "4i", 0.3314, 0, 0.0373], ["P", "4i", 0.2023, 0, 0.1554], ["P", "4i", 0.4882, 0, 0.3244]], "relaxed_in": "r²SCAN+rVV10", "starting_structure": "a calculated one, made by putting other elements into a structure from the Materials Project or the Crystallography Open Database and relaxing it with the learned potential PET-OMat"}, "values": {"mean_charges_e": {"Ba": 1.31, "Sr": 1.43, "Zn": 0.51, "P": -1.27}, "charges_of_unlike_sites_e": {"P1": -1.39, "P2": -1.15}, "mean_basin_volumes_Å3": {"Ba": 26.2, "Sr": 19.0, "Zn": 14.9, "P": 29.7}}, "ground_state": {"method": "r²SCAN+rVV10", "program": "our DFT code", "energy_above_hull_meV_per_atom": 2, "magnetic_order": "none"}, "notes_on_the_results": {"notes": ["The remaining notes are on the crystal's structure and ground state.", "In r²SCAN+rVV10, a gap as narrow as this crystal's is often half the real one, or less."]}, "run_times": {"this_property": ["Our DFT code, r²SCAN+rVV10 single point with Bader charges (9 atoms, 432 k-points): 17 s on 16 vCPUs (AMD EPYC)."]}}